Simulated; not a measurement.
{"formula": "PdCu3", "space_group": "Pm-3m", "property": "relaxed structure and formation energy", "method": {"name": "r²SCAN", "program": "dft", "known_error": "On alloys and other crystals with few anions or none in our tests, it missed measured formation enthalpies by 0.05 eV per atom and volumes by 1.5% on average."}, "notes": ["A learned potential took the relaxation's first steps, and DFT finished it. No distortion of lower symmetry was looked for, except any that an order of spins or orbitals brings, so the crystal may be unstable against one.", "The hull is built from a list of measured and predicted phases of these elements, in the same method. Most of those were relaxed by a learned potential and then loosely by DFT, which in a few left the potential's cell as it was.", "In our tests the cohesive energies of 22 transition metals missed by 0.4 eV per atom on average, and a compound carries its elements' errors in proportion.", "The states at the Fermi level are averaged over about 0.1 eV.", "The formation energy is relative to fcc Pd (ferromagnetic in r²SCAN, unlike the real metal; the moments lower it by about 10 meV per atom) and fcc Cu."], "structure": {"cell": {"a": 3.673}, "sites": [["Pd", "1a", 0, 0, 0], ["Cu", "3c", 0, 0.5, 0.5]], "relaxed_in": "r²SCAN", "before_relaxation": {"source": "a measured one from the Crystallography Open Database", "space_group": "Pm-3m", "cell": {"a": 3.69}, "sites": [["Pd", "1a", 0, 0, 0], ["Cu", "3c", 0, 0.5, 0.5]]}}, "values": {"formation_energy_eV_per_atom": -0.099, "energy_above_hull_meV_per_atom": 0, "cohesive_energy_eV_per_atom": 4.04, "band_gap_eV": 0.0, "states_at_fermi_level_per_eV_per_atom": 0.37, "unenhanced_sommerfeld_coefficient_mJ_per_K2_per_mol_of_atoms": 0.87, "density_g_per_cm3": 9.96, "volume_Å3_per_atom": 12.39, "magnetic_order": "none", "dimensions_of_bonding": 3, "is_polar": false, "nearest_neighbours_Å": {"Pd–Cu": 2.6}, "neighbours": {"Pd": "12 Cu at 2.60 Å [cuboctahedron]", "Cu": "4 Pd at 2.60 Å and 8 Cu at 2.60 Å [cuboctahedron]"}, "shortest_distances_of_other_pairs_Å": {"Pd–Pd": 3.67}, "lowest_mixture_of_other_formulas": [{"formula": "Pd3Cu7", "space_group": "C2/m", "share_of_atoms": 0.625, "formation_energy_eV_per_atom": -0.103, "structure_is_from": "OQMD"}, {"formula": "PdCu5", "space_group": "Cmmm", "share_of_atoms": 0.375, "formation_energy_eV_per_atom": -0.062, "structure_is_from": "Alexandria"}], "energy_above_that_mixture_meV_per_atom": -11}, "measured": ["Measured at an unlisted temperature: a = 3.690 Å (Wyckoff, The Structure of Crystals, second edition, 1931; COD 5910109). Cells that old were often given in kX units, and so may be 0.2% too short. The relaxed volume is 1.4% smaller.", "Measured on Cu3Pd (Fm-3m): Sommerfeld coefficient 0.77 mJ/(K²·mol of atoms) (disordered).", "Measured on Cu3Pd (disordered fcc (A1), Fm-3m): Sommerfeld coefficient 0.77 mJ/(K²·mol of atoms).", "Measured on Cu3Pd (Fm-3m): band gap 0 eV (a metal, no gap).", "Measured: volume 12.56 Å³/atom (diffraction)."], "notes_on_the_results": {"notes": ["Another structure of this formula, one from the Materials Project in space group P4/mmm, lies 3 meV per atom below the crystal, which counts as a tie, and has nearly the same volume.", "The relaxed crystal is itself among the listed phases, one from the Materials Project, and the Materials Project or the COD lists a sample in its space group.", "No lower state came from starting with parallel spins."]}, "run_times": {"relaxation_and_ground_state": ["r²SCAN single point, 4 runs (4 atoms): from 2 s (686 k-points, light settings) to 7 s (686 k-points, spin-polarised, light settings) on 4 vCPUs (AMD EPYC), summing to 17 s.", "r²SCAN relaxation, 2 runs (4 atoms): 6 s (686 k-points, 4 steps) and 18 s (4,394 k-points, 3 steps) on 4 vCPUs (AMD EPYC).", "r²SCAN single point with band energies (4 atoms, 864 k-points, bands at 176 k-points): 5 s on 4 vCPUs (AMD EPYC).", "Together these used 3.1 vCPU-minutes."]}}